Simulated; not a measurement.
{"formula": "K2CaCeF8", "space_group": "I-4m2", "property": "spin–orbit splittings at the band edges", "method": {"name": "r²SCAN with spin–orbit coupling", "program": "dft", "known_error": "In our tests on 11 semiconductors with no atom heavier than tellurium, r²SCAN's split-off energies were typically 5% under the measured ones (in Carrier and Wei, arXiv:cond-mat/0403409), while its gaps are usually too narrow, and its spin splittings have had only one test against measurement (Sakano et al., arXiv:1205.3005)."}, "notes": ["The bands, and so the gap, were made self-consistent with spin–orbit coupling, with no atom moved.", "Coordinates of k are in the reciprocal axes of the conventional cell.", "The remaining notes are on the crystal's structure and ground state.", "The gap of a halide in r²SCAN is typically 25 to 35% too narrow, by our tests."], "structure": {"cell": {"a": 5.831, "c": 10.962}, "sites": [["K", "2a", 0, 0, 0], ["K", "2c", 0, 0.5, 0.25], ["Ca", "2b", 0, 0, 0.5], ["Ce", "2d", 0, 0.5, 0.75], ["F", "16j", 0.2115, 0.2611, 0.6288]], "relaxed_in": "r²SCAN", "starting_structure": "a calculated one from the Alexandria database"}, "values": {"r²SCAN_gap_without_the_coupling_eV": 2.94, "r²SCAN_gap_with_the_coupling_eV": 2.79, "valence_top_at": "Γ", "conduction_bottom_at": "near k = (0.46, 0, 0.54)", "valence_spin_splitting_meV": 0, "valence_spin_splitting_coefficient_α_eV_Å": "under 0.05", "conduction_spin_splitting_meV": 1, "conduction_spin_splitting_coefficient_α_eV_Å": "under 0.05"}, "ground_state": {"method": "r²SCAN", "program": "dft", "energy_above_hull_meV_per_atom": 28, "magnetic_order": "none"}, "notes_on_the_results": {"notes": ["Without the coupling, the conduction edge at the zone-boundary point k = (0, 0, 1) has three levels within 30 meV. With it, the second pair of levels there lies 8.4 meV higher than the first, and the third 106 meV higher. The closest fit to one threefold level has a split-off energy of 99 meV, with the reverse of the coupling's sign in p orbitals. That doesn't count as a value, since they may be unrelated f levels of Ce.", "Without the coupling, the valence edge isn't a threefold level that lies clear of the other bands, so it gets no split-off energy.", "Spins at the valence edge: the band's two branches lie within 1 meV of each other. Near Γ they have no splitting that is linear in k, or one with a coefficient under 0.05 eV Å. The fit gives about 0.006, which is too small to be resolved here.", "Spins at the conduction edge: the band's two branches lie within 1 meV of each other. Near the zone-boundary point k = (0.5, 0, 0.5) they have no splitting that is linear in k, or one with a coefficient under 0.05 eV Å. The fit gives about 0.007, which is too small to be resolved here."]}, "run_times": {"this_property": ["r²SCAN+SOC single point with band energies (12 atoms, 75 k-points, with a search for the band edges over many further k-points): 34 s on 16 vCPUs (Intel Xeon)."]}}